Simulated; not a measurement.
{"reaction": "InCl3(PH3) → InCl3 + PH3", "what": "Loss of PH3 from trichloro(phosphine)indium as a neutral molecule, in the gas", "ligands": {"PH3": "phosphine"}, "about": "Each species is calculated as one uncharged molecule in vacuum, in its lowest form found, whatever its form in a real solid, liquid or vapour. Molecules are chosen to fill series, and some have never been made.", "series": ["Loss of PH3 from MCl3(PH3) as a neutral molecule, in the gas", "Loss of L from InCl3L as a neutral molecule, in the gas", "Loss of PH3 from In(PH3)Z3 as a neutral molecule, in the gas"], "method": {"program": "The DFT code, in Gaussian basis sets, with all electrons and scalar relativity (X2C).", "structures": "Shapes, conformers and spins were searched with the learned potential OrbMol-v2. The lowest few of each spin were then relaxed in PBE0-D3(BJ), which also gave the harmonic vibrations. That used x2c-TZVPPall on C and H, and the energies' basis on other atoms.", "energies": "Single points on those structures, each with a search for lower electronic states, in x2c-TZVPPall (quadruple zeta from K on) with added diffuse functions, and with no counterpoise correction. Open shells are unrestricted, and so is a singlet where that lowers it. Each species has the spin that is lowest in ωB97M-V, which is the main method. ωB97M(2) is a double hybrid.", "CCSD(T)": "On restricted Hartree–Fock orbitals, in x2c-TZVPPall, plus MP2's change on going to x2c-QZVPPall with added diffuse functions. Hf to Hg instead have cc-pwCVTZ-PP and cc-pwCVQZ-PP, with core potentials. The valence is correlated, with any shells just under it, and the rest is frozen. It isn't extrapolated to a complete basis.", "thermal_terms": "An ideal gas at 1 bar, of rigid rotors with PBE0-D3(BJ)'s unscaled harmonic vibrations. The entropy of modes under about 100 cm⁻¹ is damped by Grimme's formula. Only one conformer counts, so entropies and free energies of floppy molecules are rough. All the methods share these terms, and the spin–orbit shift.", "charges_and_bond_orders": "Intrinsic charges and spin populations come from the DFT code's own form of intrinsic atomic orbitals, and bond orders are Wiberg–Mayer indices in similar orbitals.", "spin_orbit_coupling": "Its shift is that of self-consistent two-component PBE0, in a triple-zeta basis with spin–orbit core potentials on heavy atoms. A light degenerate radical has its first-order lowering instead, and a free F, Cl or Br atom has its hydride's shift plus that lowering (an atom's from the DFT code's built-in PBE atom)."}, "check_against_measurements": "On 25 measured binding enthalpies of neutral ligands (mostly CO on transition metals, and amines and ethers on group 13), ωB97M-V is off by a mean of 13 kJ/mol (12%), and misses the marks that were set beforehand. Its changes between like molecules are 52% off, and 23 of the 27 clear ones have the right sign. The other methods' mean errors are PBE0-D3(BJ) 14% (a miss), r²SCAN-D4 17% (a miss), ωB97M(2) 27% (a miss), CCSD(T) 9.9% on 18. CCSD(T)'s leaves out 2 cases with a free Cu atom or opposed spins, withheld by a rule made after this check showed that such values can be far off.", "check_of_the_search": "Of 139 random reactions that were searched again, with 2.5 times the effort and other random starts, 0 of 263 species and 2 of 32 saddles came out over 4 kJ/mol lower. The largest fall in a barrier was 41 kJ/mol (13%). The reaction enthalpies moved by a mean of 0.1 kJ/mol (0.04%). That leaves out 1 whose repeat hadn't ended.", "products_less_reactants": {"enthalpy_at_298_K_kJ_per_mol": {"ωB97M-V": 65.1, "PBE0-D3(BJ)": 70.9, "r²SCAN-D4": 69.5, "ωB97M(2)": 68.2, "CCSD(T)": 65.7}, "agreement": "The 5 values agree on its sign. They span 6 kJ/mol, or 9% of ωB97M-V's.", "its_parts_kJ_per_mol": {"ωB97M-V electronic energy": 72.2, "spin–orbit shift": -0.1, "PBE0-D3(BJ) zero-point energy": -6.8, "heating to 298 K": -0.2}, "PBE0-D3(BJ)_entropy_at_298_K_J_per_mol_K": 130, "ωB97M-V_Gibbs_energy_at_1_bar_kJ_per_mol": {"298 K": 26, "500 K": -2, "700 K": -30}, "D3(BJ)_dispersion's_part_of_PBE0's_value_kJ_per_mol": 11.0}, "the_broken_bond_in_PBE0-D3(BJ)": {"ligand": "PH3", "distances_Å": {"In–P": 2.703}, "bond_order": 0.49, "relaxed_force_constant_N_per_m": 57, "ligand's_intrinsic_charge_e": 0.33, "ligand's_Bader_charge_e": 0.2, "electronic_energy_to_part_the_unrelaxed_fragments_kJ_per_mol": 99, "their_relaxation_afterwards_kJ_per_mol": {"the rest": -13, "the ligand": -9}}, "ceilings_on_the_rate": {"method": "A rough ceiling, as no path was searched: the equilibrium constant, times the rate at which the two products would rejoin if every collision of hard spheres 5 Å across did so, and at most kT/h. A barrier to rejoining, a change of spin or the need to line up makes the real rate lower, perhaps by powers of ten. It's the forward rate alone, in the high-pressure limit, so a small molecule at a reactor's pressure can be far slower, and a surface far faster. The rates aren't checked against measurements, and an error of 10 kJ/mol changes one 8-fold at 300 °C. The methods share their entropies, whose error can be tenfold too, and isn't in the spread.", "200 °C": {"log10_of_the_rate_per_s": {"ωB97M-V": 9.7, "PBE0-D3(BJ)": 9.0, "r²SCAN-D4": 9.2, "ωB97M(2)": 9.3, "CCSD(T)": 9.6}, "spread_across_methods_in_powers_of_ten": 0.6, "in_ωB97M-V": {"set_by": "the products' parting", "ΔH_kJ_per_mol": 63, "log10_of_the_prefactor_of_exp(−ΔH/RT)_per_s": 16.6}}, "300 °C": {"log10_of_the_rate_per_s": {"ωB97M-V": 10.9, "PBE0-D3(BJ)": 10.4, "r²SCAN-D4": 10.5, "ωB97M(2)": 10.7, "CCSD(T)": 10.9}, "spread_across_methods_in_powers_of_ten": 0.5, "in_ωB97M-V": {"set_by": "the products' parting", "ΔH_kJ_per_mol": 61, "log10_of_the_prefactor_of_exp(−ΔH/RT)_per_s": 16.5}}, "400 °C": {"log10_of_the_rate_per_s": {"ωB97M-V": 11.8, "PBE0-D3(BJ)": 11.4, "r²SCAN-D4": 11.5, "ωB97M(2)": 11.6, "CCSD(T)": 11.8}, "spread_across_methods_in_powers_of_ten": 0.5, "in_ωB97M-V": {"set_by": "the products' parting", "ΔH_kJ_per_mol": 59, "log10_of_the_prefactor_of_exp(−ΔH/RT)_per_s": 16.4}}}, "species": [{"species": "InCl3(PH3)", "name": "trichloro(phosphine)indium", "formula": "H3Cl3InP", "spin": "singlet", "starts_relaxed": {"by the learned potential": 32, "by DFT, until clearly higher": 4}, "in_PBE0-D3(BJ)": {"bonds_to_the_centre": [{"ligand": "Cl", "count": 3, "distances_Å": {"In–Cl": 2.328}, "bond_order": 0.84, "relaxed_force_constant_N_per_m": 195, "ligand's_intrinsic_charge_e": -0.4}, {"ligand": "PH3", "count": 1, "distances_Å": {"In–P": 2.703}, "bond_order": 0.49, "relaxed_force_constant_N_per_m": 57, "ligand's_intrinsic_charge_e": 0.33}], "angles_degrees": {"Cl–In–Cl": [118], "Cl–In–P": [98]}, "centre's_charge_e": {"intrinsic": 0.87, "Bader": 1.59}, "dipole_moment_D": 5.82, "highest_filled_level_eV": -8.77, "orbital_gap_eV": 6.83, "zero_point_energy_kJ_per_mol": 78.2, "entropy_at_298_K_J_per_mol_K": 416, "strongest_harmonic_infrared_bands_[cm⁻¹,km/mol]": [[102, 29], [191, 12], [372, 139], [964, 76], [1109, 11]], "atoms_Å": "In 0.000 0.000 0.000; Cl 1.640 -1.440 -0.809; Cl -1.354 1.094 -1.545; Cl -0.890 -0.430 2.108; P 1.599 2.076 0.663; H 2.596 1.852 1.630; H 2.370 2.661 -0.357; H 0.986 3.223 1.200"}}, {"species": "InCl3", "name": "indium trichloride", "formula": "Cl3In", "spin": "singlet", "starts_relaxed": {"by the learned potential": 16, "by DFT, until clearly higher": 3}, "in_PBE0-D3(BJ)": {"bonds_to_the_centre": [{"ligand": "Cl", "count": 3, "distances_Å": {"In–Cl": 2.294}, "bond_order": 0.93, "relaxed_force_constant_N_per_m": 232, "ligand's_intrinsic_charge_e": -0.34}], "angles_degrees": {"Cl–In–Cl": [120]}, "centre's_charge_e": {"intrinsic": 1.03, "Bader": 1.63}, "dipole_moment_D": 0.0, "highest_filled_level_eV": -9.47, "orbital_gap_eV": 6.54, "zero_point_energy_kJ_per_mol": 8.5, "entropy_at_298_K_J_per_mol_K": 336, "strongest_harmonic_infrared_bands_[cm⁻¹,km/mol]": [[100, 13], [396, 140]], "atoms_Å": "In 0.000 0.000 0.000; Cl 0.502 -2.234 0.143; Cl -2.055 0.668 -0.773; Cl 1.552 1.567 0.632"}}, {"species": "PH3", "name": "phosphine", "formula": "H3P", "smiles": "P", "spin": "singlet"}], "run_times": ["search over shapes, conformers and spins, with the learned potential OrbMol-v2, 3 runs (4 to 8 atoms): 8 to 54 s each on 4 vCPUs (AMD EPYC).", "PBE0-D3(BJ) relaxations and vibrations, in the DFT code, 3 runs (4 to 8 atoms): 8 to 461 s each on 4 vCPUs (AMD EPYC).", "single points in four functionals, with PBE0's charges and bond orders, in the DFT code, 3 runs (4 to 8 atoms): 8 to 79 s each on 4 vCPUs (AMD EPYC).", "PBE0 single points without and with spin–orbit coupling, in the DFT code, 3 runs (4 to 8 atoms): 3 to 11 s each on 4 vCPUs (AMD EPYC).", "CCSD(T) in a triple-zeta basis, and MP2 in a quadruple-zeta one, in the DFT code (8 atoms): 42 s on 16 vCPUs (AMD EPYC).", "CCSD(T) in a triple-zeta basis, and MP2 in a quadruple-zeta one, in the DFT code (4 atoms): 11 s on 8 vCPUs (AMD EPYC).", "CCSD(T) in a triple-zeta basis, and MP2 in a quadruple-zeta one, in the DFT code (4 atoms): 4 s on 4 vCPUs (AMD EPYC).", "PBE0-D3(BJ) single points of the two unrelaxed fragments, in the DFT code (4 atoms): 7 s on 4 vCPUs (AMD EPYC)."]}